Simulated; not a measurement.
{"formula": "BaCuGa2Si", "space_group": "Imm2", "property": "Bader charges", "method": {"name": "r²SCAN, with Bader's analysis of the density", "program": "our DFT code", "known_error": "In our tests on over 100 crystals, our DFT code's and VASP's mean charges of an element differed by 0.01 e in the median, and by about 0.3 e at most, in perchlorates, where our DFT code's match a calculation with all the electrons."}, "notes": ["Sites are numbered by element in the order of the structure's list, and are given only where an element's atoms differ by 0.05 e or more.", "A Bader charge is not an oxidation state: in a salt it's usually smaller, and in an alloy it also counts how the atoms share the space.", "Our own script averages the atoms' charges, and gives any maximum of the density on a bond between two like atoms of a non-metal or metalloid to those atoms.", "Electrons between the atoms, as in an electride, count as an atom's unless the density has a maximum there."], "structure": {"cell": {"a": 4.337, "b": 4.408, "c": 10.714}, "sites": [["Ba", "2a", 0, 0, 0], ["Cu", "2b", 0, 0.5, 0.2575], ["Ga", "2a", 0, 0, 0.6225], ["Ga", "2b", 0, 0.5, 0.7481], ["Si", "2a", 0, 0, 0.3748]], "relaxed_in": "r²SCAN", "starting_structure": "a calculated one from the Alexandria database"}, "values": {"mean_charges_e": {"Ba": 1.19, "Cu": -0.24, "Ga": -0.15, "Si": -0.64}, "charges_of_unlike_sites_e": {"Ga1": -0.28, "Ga2": -0.03}, "mean_basin_volumes_Å3": {"Ba": 24.6, "Cu": 17.0, "Ga": 19.3, "Si": 22.2}}, "ground_state": {"method": "r²SCAN", "program": "our DFT code", "energy_above_hull_meV_per_atom": 82, "magnetic_order": "none"}, "run_times": {"this_property": ["Our DFT code, r²SCAN single point with Bader charges (5 atoms, 864 k-points): 32 s on 4 vCPUs (AMD EPYC)."]}}